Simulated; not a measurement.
{"formula": "Be2Si2As3P", "space_group": "C2", "property": "point defect", "of": {"defect": "Li on Be's site"}, "method": {"name": "r²SCAN supercell at one k-point, searched from several starting structures in PBEsol, corrected for its size, and set against HSE06's band edges", "program": "VASP 6.6.1, with our DFT code for the band edges and the permittivity, and pydefect 0.10.1 for the correction", "known_error": "Twenty-four acceptors' levels were 0.26 eV from measured ones on average, and mostly too deep; formation energies were 0.5 eV off for Schottky and Frenkel pairs, nearly all in halides, and a like calculation of neutral oxygen vacancies was 0.8 eV off."}, "notes": ["Charges from +1 to −1 were calculated, in a supercell of 48 atoms whose images lie 9.9 Å apart. There, at one mean-value k-point, away from Γ, VASP relaxed eight defect structures with PBEsol, and then, with r²SCAN, the best at each charge that the defect held. A relaxation stops, often at its first step in the second functional, once it is predicted to gain under 4 meV more in the first or 8 meV in the second, and that gain is counted. One that runs out of steps may have up to 50 meV left. The size correction (after Kumagai and Oba) uses a static permittivity of 10.3 to 10.7 by axis.", "Only the nearest neighbours are listed, so longer bonds may be left out.", "The remaining notes are on the crystal's structure and ground state.", "The gap in r²SCAN is typically 20 to 30% too narrow, by our tests."], "values": {"host_band_gap_eV": 1.6, "stable_charges": [0, -1], "transition_levels": [{"charges": "0/-1", "above_valence_band_eV": 0.05, "below_conduction_band_eV": 1.56, "kind": "shallow acceptor"}], "formation_energy_with_fermi_level_at_valence_band_top_eV": {"0": 1.55, "-1": 1.6}, "formation_energy_with_fermi_level_in_mid_gap_eV": 0.8, "growth_for_these_energies": {"favours_the_defect": "most", "chemical_potentials_from_elements_at_0_K_eV": {"Li": -1.17, "Be": -0.82}, "in_equilibrium_with": ["solid BeSiAs₂ from the Materials Project", "solid SiAs (structure by analogy)", "solid Li₃Si₃As₇ (structure by analogy)", "solid Li₂SiAs₂ from our own calculations"]}}, "structure": {"cell": {"a": 11.766, "b": 5.283, "c": 5.275, "beta": 116.52}, "sites": [["Be", "4c", 0.1219, 0, 0.8638], ["Si", "4c", 0.1232, 0.5138, 0.379], ["As", "2a", 0, 0.2419, 0], ["As", "4c", 0.25, 0.2577, 0.7682], ["P", "2b", 0, 0.7697, 0.5]], "relaxed_in": "r²SCAN", "starting_structure": "a calculated one from the Open Quantum Materials Database"}, "ground_state": {"method": "r²SCAN", "program": "our DFT code", "energy_above_hull_meV_per_atom": 4, "magnetic_order": "none"}, "notes_on_the_results": {"notes": ["Aligned by the mean electrostatic potential, HSE06's valence-band top lies 0.26 eV below r²SCAN's, and its conduction-band bottom 0.09 eV above r²SCAN's, whose gap is 1.25 eV with the supercell's settings. Unless it is said below, a deep level stays put while those edges move, so its depth changes by that edge's shift.", "The level (0/−1) is shallow: no deeper state of its hole was found by a search that began in PBEsol, and a hydrogen-like model with a calculated band mass of 0.37 free-electron masses binds it by roughly 0.047 eV.", "At a charge of −1, it has 1 P at 2.32 Å and 3 As at 2.37 Å, where Be had 1 P at 2.18 Å and 3 As at 2.25 Å.", "These energies put the crystal 4 meV per atom above its competing phases of other formulas, which is within the functional's error, so it is taken as level with them, which narrows the chemical potentials' range or fixes them."]}, "run_times": {"this_property": ["Our DFT code, r²SCAN single point (8 atoms, 60 k-points): 9 s on 4 vCPUs (AMD EPYC).", "Our DFT code, HSE06 single point with band energies, 2 runs (8 atoms, 5×5×5 k-mesh, bands at 1 k-point): 63 to 67 s each on 16 vCPUs (AMD EPYC).", "Our DFT code, r²SCAN single point with band energies (8 atoms, 128 k-points, bands at 4 k-points): 13 s on 4 vCPUs (AMD EPYC).", "Our DFT code, r²SCAN DFPT Γ-point phonons, permittivity and Born charges with their ground state (8 atoms, 147 k-points, 9×9×9 k-mesh for the density and further k-points of its own for the field's response): 96 s on 16 vCPUs (AMD EPYC).", "pydefect, finite-size charge corrections, 7 runs: 2 s each on 4 vCPUs, summing to 14 s.", "Its runs, timed or not, include those on the perfect crystal, and any on an element, but not those behind its hull of competing phases."]}}